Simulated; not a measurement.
{"formula": "SrTiO3", "space_group": "I4/mcm", "property": "vacancy", "of": {"defect": "Ti vacancy", "charge": 0}, "method": {"name": "r²SCAN supercell, relaxed in a fixed cell", "program": "dft", "known_error": "In 25 pure metals the vacancy's energy was 0.3 eV from the measured one on average and up to 1.1 eV off, and five vacancies other than O's in compounds with a gap were 0.2 to 1.1 eV too low; no alloy or metallic compound was checked, and of magnetic compounds only two oxides, whose O vacancies were 0.3 and 0.9 eV too high."}, "notes": ["It is in a supercell of 80 atoms that repeats every 11.0 Å.", "In the compound the chemical potential of Ti is at most its element's, and wherever it is lower, the vacancy costs less by as much.", "Only the neutral defect was calculated, though in a crystal with a gap a charged one may cost less.", "The remaining notes are on the crystal's structure and ground state.", "The gap in r²SCAN is typically 20 to 30% too narrow, by our tests."], "caution": "Some of these results are doubtful; see the notes after them.", "values": {"formation_energy_with_its_atom_put_in_its_element_eV": 14.23, "element_as": "ω-Ti (space group P6/mmm, lower in r²SCAN than its usual form)", "change_of_net_moment_muB": 0.0}, "structure": {"cell": {"a": 5.518, "c": 7.827}, "sites": [["Sr", "4b", 0, 0.5, 0.25], ["Ti", "4c", 0, 0, 0], ["O", "4a", 0, 0, 0.25], ["O", "8h", 0.2333, 0.7333, 0]], "relaxed_in": "r²SCAN", "starting_structure": "a calculated one from the Materials Project"}, "ground_state": {"method": "r²SCAN", "program": "dft", "energy_above_hull_meV_per_atom": 0, "magnetic_order": "none"}, "notes_on_the_results": {"notes": ["Those differ slightly, which adds to the error of any difference between the runs, and can by itself fail a check.", "With no atom moved, it would take 18.30 eV in a run without spin, and perhaps far less with spin.", "Relaxing moves the nearest atoms: 6 O by between 0.92 Å inwards and 0.21 Å outwards. That counts only the distance from the site, and the whole move is up to 1.80 Å. The distances that shorten by 0.4 Å or more, to under 3.6 Å, are 1 O–Sr from 2.86 to 2.42 Å, 2 O–O from 2.77 to 1.45 Å, 1 O–Sr from 4.84 to 3.12 Å, 1 O–Ti from 4.48 to 3.42 Å, 1 O–Ti from 4.37 to 3.46 Å, 1 O–O from 3.91 to 2.89 Å and 11 more, which may include new bonds.", "The crystal's gap in r²SCAN is 2.31 eV, and the vacancy leaves 2.0 electrons in it, about 0.4 eV above the valence band.", "A learned potential (PET-OMat) gave DFT its first guess. It also pushed the atoms around this vacancy to look for other minima, and the lowest that it reached in that way led DFT to a higher form. Seven further starting structures for DFT had a new bond or two between the vacancy's anions, or one anion moved into the empty site. One of the second kind gave the lowest form. Also relaxed: the same site from a pushed guess, 0.19 eV higher (its largest move is O's 1.11 Å and its shortest new contact is O–O at 1.24 Å); the same site from a starting structure with bonded anions, 1.55 eV higher (its largest move is O's 1.16 Å, its shortest new contact is O–O at 1.46 Å and its highest filled level lies about 1.0 eV above the valence band); the same site from the undistorted crystal, 1.88 eV higher (its largest move is O's 0.19 Å); the same site from a starting structure with bonded anions, 1.92 eV higher; the same site from a starting structure with bonded anions, 2.17 eV higher."]}, "run_times": {"this_property": ["The learned potential PET-OMat, relaxations of a supercell with a vacancy (79 atoms, 1 defect position): 82 s on 16 vCPUs (Intel Xeon).", "r²SCAN relaxation in a fixed cell, 15 runs (2×2×2 k-mesh): from 29 s (79 atoms, 11 steps) to 3.9 min (79 atoms, spin-polarised, 15 steps) on 16 vCPUs, summing to 20 min.", "r²SCAN single point, 21 runs: from 21 s to 2.7 min (both of those: 79 atoms, 2×2×2 k-mesh, spin-polarised) on 16 vCPUs, summing to 16 min.", "r²SCAN single point, 3 runs: from 4 s (10 atoms, 4×4×4 k-mesh) to 39 s (79 atoms, 2×2×2 k-mesh) on 4 vCPUs (Intel Xeon), summing to 48 s.", "r²SCAN single point, 8 runs (79 atoms, 2×2×2 k-mesh, spin-polarised): 78 s to 3.2 min each on 16 vCPUs, summing to 17 min.", "Together these used 14 vCPU-hours.", "Its runs, timed or not, include those on the perfect crystal, but not any shared ones behind its element's energy."]}}